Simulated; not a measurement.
{"formula": "Ba2RuAgN", "space_group": "P4/mmm", "property": "plasma frequency and Fermi velocity", "method": {"name": "r²SCAN+rVV10", "program": "The DFT code and BoltzTraP2 26.3.1", "known_error": "In our tests on 28 metals, its plasma frequencies missed the measured ones by 13% in the median and were mostly too high, most of all in the magnets Fe and FeSn, at 1.7 and 2.6 times the measured."}, "notes": ["BoltzTraP2 interpolated the bands from 165 irreducible k-points. The sums over the Fermi surface are at 300 K, without spin–orbit coupling. The plasma frequency is Drude's, unscreened. All electrons are taken to have one mean free path λ, which isn't calculated. Correlations that make electrons heavier are left out."], "values": {"plasma_frequency_eV": 4.05, "rms_fermi_velocity_1e5_m_per_s": 6.15, "resistivity_times_mean_free_path_1e-16_ohm_m2": 19.5, "lowest_plasma_frequency_eV": 2.49, "highest_plasma_frequency_eV": 6.07, "resistivity_times_mean_free_path_along_best_axis_1e-16_ohm_m2": 9.38, "resistivity_times_mean_free_path_along_worst_axis_1e-16_ohm_m2": 42.1}, "structure": {"cell": {"a": 5.741, "c": 3.784}, "sites": [["Ba", "2e", 0, 0.5, 0.5], ["Ru", "1a", 0, 0, 0], ["Ag", "1c", 0.5, 0.5, 0], ["N", "1b", 0, 0, 0.5]], "relaxed_in": "r²SCAN+rVV10", "starting_structure": "a calculated one from the Alexandria database"}, "ground_state": {"method": "r²SCAN+rVV10", "program": "dft", "energy_above_hull_meV_per_atom": 50, "magnetic_order": "none"}, "notes_on_the_results": {"notes": ["The plasma frequency is 2.49 eV in the ab plane and 6.07 along c, with a root mean square of 4.05. On their own k-mesh, these sums have 0.41 states per eV and atom at the Fermi level.", "The resistivity times λ is 42.1 × 10⁻¹⁶ Ω m² in the ab plane and 9.38 along c, with a harmonic mean of 19.5."]}, "run_times": {"this_property": ["r²SCAN+rVV10 single point with band energies, 2 runs (5 atoms, 350 k-points): 10 s (bands at 70 k-points) and 13 s (bands at 165 k-points) on 4 vCPUs (AMD EPYC).", "r²SCAN+rVV10 single point with band energies (5 atoms, 350 k-points, bands at 320 k-points): 7 s on 16 vCPUs (AMD EPYC).", "BoltzTraP2, band interpolation and Boltzmann transport, 2 runs (5 atoms, 5 bands): 4 s (70 irreducible k-points) and 4 s (165 irreducible k-points) on 4 vCPUs (AMD EPYC).", "Together these used 3.9 vCPU-minutes."]}}